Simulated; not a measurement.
{"material": "amorphous Si₅₂Al₃₀Y₁₈ oxide", "nominal_atomic_percent": {"Al": 10.87, "O": 63.77, "Si": 18.84, "Y": 6.52}, "how_its_cells_were_made": "The learned potential PET-MAD-S 1.6 cooled 6 melts of about 101 atoms (starting temperature 3800 to 4300 K) at 84 to 95 K/ps, with its pressure corrected to DFT's, to 45% of their starting temperature, and then to 300 K in a few ps. VASP, in r²SCAN+rVV10 without spin, then relaxed each glass's atoms and volume at 0 K. Springs kept the hot anions from pairing. So fast a quench leaves more disorder than a real glass has, and the composition may really crystallise or unmix.", "cell": "Number 6 of 6. One cell's values scatter about the glass's.", "atoms_in_the_cell": {"Al": 11, "O": 65, "Si": 19, "Y": 7}, "structure": {"method": "A learned potential's quench, last relaxed in r²SCAN+rVV10 by our DFT code.", "cubic_cell_side_angstrom": 11.033, "positions_angstrom": {"Al": [[5.35, 1.71, 4.63], [8.81, 6.56, 5.06], [1.72, 0.62, 10.03], [8.1, 1.29, 4.8], [5.28, 5.28, 9.98], [0.56, 7.51, 10.34], [8.1, 3.33, 10.15], [10.73, 0.63, 1.48], [2.41, 2.08, 1.5], [5.82, 10.09, 3.63], [10.11, 6.67, 2.15]], "O": [[4.81, 9.15, 4.76], [9.93, 6.03, 3.79], [4.59, 4.96, 2.23], [2.31, 3.8, 1.27], [6.45, 0.86, 1.06], [5.99, 7.04, 2.66], [0.03, 8.85, 4.76], [6.5, 0.27, 4.68], [10.8, 4.61, 6.32], [10.2, 5.1, 1.32], [10.86, 2.05, 2.7], [2.41, 8.41, 3.37], [0.5, 5.79, 10.18], [7.7, 7.83, 4.48], [6.22, 5.76, 0.33], [6.7, 2.79, 5.05], [2.3, 1.59, 3.19], [1.27, 0.98, 0.69], [2.13, 7.94, 9.72], [4.55, 10.81, 2.64], [2.36, 5.27, 5.11], [5.27, 6.54, 8.62], [3.96, 1.12, 5.5], [8.2, 2.87, 0.82], [2.61, 6.38, 1.96], [3.64, 5.34, 10.75], [7.99, 0.9, 6.6], [5.27, 5.12, 5.08], [10.3, 2.04, 7.29], [7.94, 5.15, 5.57], [6.42, 3.76, 9.72], [10.32, 8.48, 9.7], [0.5, 7.64, 1.29], [10.9, 10.27, 2.54], [4.26, 4.0, 8.78], [9.35, 2.7, 4.97], [0.68, 0.31, 4.66], [2.77, 9.84, 6.21], [8.34, 2.01, 9.06], [9.16, 0.48, 0.82], [6.97, 9.45, 2.58], [6.11, 4.03, 7.16], [4.8, 8.6, 10.06], [0.16, 9.34, 7.36], [3.01, 10.46, 9.72], [7.24, 4.77, 2.7], [2.32, 1.84, 8.94], [7.07, 8.54, 8.23], [3.89, 1.56, 0.75], [2.87, 8.9, 0.9], [2.01, 4.92, 7.61], [9.06, 4.74, 9.98], [8.13, 1.65, 3.01], [9.18, 10.6, 8.22], [0.89, 2.75, 5.19], [9.14, 10.69, 4.71], [0.19, 3.3, 10.54], [5.11, 2.21, 2.99], [8.61, 7.49, 1.93], [9.39, 7.7, 6.35], [0.88, 6.97, 6.41], [4.78, 9.19, 7.57], [5.38, 1.59, 8.17], [0.28, 10.92, 9.53], [3.79, 7.27, 6.1]], "Si": [[7.95, 1.36, 1.41], [4.01, 8.84, 6.18], [10.94, 8.21, 6.26], [3.22, 8.96, 10.32], [10.45, 4.69, 10.76], [5.59, 8.18, 8.68], [2.03, 7.94, 1.89], [10.52, 9.78, 8.79], [5.03, 1.15, 1.8], [6.14, 5.56, 1.9], [1.22, 5.39, 6.26], [7.4, 7.95, 2.86], [0.86, 1.78, 3.92], [3.29, 5.07, 1.25], [10.57, 10.25, 4.12], [5.62, 3.12, 8.44], [6.59, 4.31, 5.59], [10.52, 3.03, 6.02], [8.97, 1.21, 7.86]], "Y": [[3.85, 6.52, 3.99], [7.9, 9.57, 6.5], [3.6, 0.54, 7.65], [2.03, 3.95, 9.57], [9.08, 3.78, 2.88], [4.1, 5.33, 6.98], [2.84, 10.57, 4.14]]}}, "density": {"method": "The volume that VASP's r²SCAN+rVV10 gave after the learned potential's quench.", "known_error": "It was 4% from the measured density (root mean square) in 45 oxide glasses and dense films.", "g_per_cm3": 3.08}, "thermal_conductivity": {"method": "Calculated by the harmonic theory of Allen and Feldman, in r²SCAN+rVV10 without spin, by our plane-wave PAW DFT code. That relaxed the cell's atoms again at its volume, to 0.003 eV/Å, and found its force constants by perturbation theory, at 500 eV and Γ. They were interpolated to 4×4×4 wavevectors, with the long-ranged forces of the Born charges. A mode's diffusivity sums its couplings to the others by the heat flux, and we gave that sum's delta function a Gaussian's standard deviation of 1.4 meV, which is four spacings of the lower half of the modes. The modes have Bose–Einstein statistics, and the structure is frozen at every temperature. Anharmonicity, the long free paths of sound waves, any electrons' heat and a film's interfaces are left out.", "known_error": "It usually reads low, and it failed its check on films. For about 55 bulk oxide glasses at room temperature, it gave a median 0.8 of the measured value, and 0.65 to 1.1 for eight in ten. About a quarter of those were measured as diffusivities, which we multiplied by our own heat capacities. For 19 oxide and nitride films the median was 0.8 too, but that range was 0.5 to 1.6, and it predicted the changes between one laboratory's films no better than assuming none. In–Zn and In–Ga–Zn oxides read 0.45 to 0.75, and no oxide of Hf or Zr could be checked. Other temperatures are nearly unchecked, and the cold values can be much lower still, as Si₃N₄'s was at 100 K.", "at_300_k_w_per_m_k": 0.8, "along_x_y_and_z_at_300_k_w_per_m_k": [0.765, 0.862, 0.774], "by_temperature_w_per_m_k": {"100 K": 0.39, "150 K": 0.549, "200 K": 0.66, "250 K": 0.74, "300 K": 0.8, "400 K": 0.882, "500 K": 0.931, "600 K": 0.964}}, "dielectric_response": {"method": "Perturbation theory in r²SCAN+rVV10 by our DFT code, on a shifted 2×2×2 mesh, with the ions' part from the harmonic modes at Γ. One soft mode can dominate that part in a cell.", "known_error": "These weren't themselves checked against measurements. In 356 oxide cells both constants were a median 2% above those of a method in VASP, whose static constant erred by about 25% against measured oxides. That one was 1.6 to 1.8 times too high for five of nine films with much La or Zr, and only 0.4 to 0.6 of the four highest measured constants, those of Nb₂O₅, SrTa₂O₆, LaLuO₃ and a bismuth borate.", "electronic_dielectric_constant": 2.64, "static_dielectric_constant": 6.65, "mean_born_charges_e": {"Al": 2.72, "O": -1.76, "Si": 3.14, "Y": 3.55}}, "run_times": ["r²SCAN+rVV10 relaxation, perturbation theory with a field and Allen–Feldman sums in our DFT code (102 atoms): 407 s on 16 vCPUs (AMD EPYC)."]}